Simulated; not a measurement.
{"formula": "Ca2Zn2GeSi", "space_group": "P-6m2", "property": "orbital make-up of the electronic states", "method": {"name": "r²SCAN, with Löwdin's projections of the states", "program": "our DFT code", "known_error": "In our tests on 61 crystals, our DFT code and VASP agreed within 0.05 eV on a centre and 1 point on a share nine times in ten, but another choice of orbitals often changes a share by 10 to 60% of itself, and typically moves a centre by 0.1 eV, or by 0.3 for an early metal's d and 0.7 for a metal's p."}, "notes": ["Our DFT code projects the states on free atoms' orbitals, made orthogonal by Löwdin's method, and our own script averages over energy, so counts and shares are approximate.", "A shell's centre is the mean energy of the middle 80% of its filled states, over all its element's atoms, and its marks are the means around their 10% and 90% points. Its count includes its share of the bonds, so a formally empty shell has one too.", "In our tests against measurement (in arXiv:1505.05245 and arXiv:2007.11150), r²SCAN put the d states of Zn and Cd 1.6 to 3.2 eV too high.", "Energies are from the Fermi level, and states are counted down to −17 eV. A shell may have gaps between its marks, so its centre is a mean and needn't be a level. Weight in a distant band can pull a mark far out, and the centre too.", "Densities of states are of both spins, and are converged to about 5%, except beside narrow peaks and in dips. Those at the Fermi level are averaged over about 0.1 eV, so beside a steep edge they take in its tail.", "The rest of the states lies in shells that aren't named, such as most elements' outer s, or in no orbital, as between the atoms. Most metals' empty p shells aren't projected on, so their neighbours' counts and shares take in part of that weight.", "The empty d shell of Ca is projected on for the shares, and not for the counts.", "The d shell of Ca is wide enough to take in part of the neighbours' states, so its weight at the Fermi level can be too high."], "structure": {"cell": {"a": 4.226, "c": 8.272}, "sites": [["Ca", "2g", 0, 0, 0.249], ["Zn", "1c", "1/3", "2/3", 0], ["Zn", "1f", "2/3", "1/3", 0.5], ["Ge", "1d", "1/3", "2/3", 0.5], ["Si", "1e", "2/3", "1/3", 0]], "relaxed_in": "r²SCAN", "starting_structure": "a calculated one from the Open Quantum Materials Database"}, "values": {"filled_shells": {"Zn 3d": {"electrons_per_atom": 10.0, "centre_eV": -7.95, "lower_mark_eV": -8.2, "upper_mark_eV": -7.6}, "Ge 4s": {"electrons_per_atom": 1.7, "centre_eV": -8.89, "lower_mark_eV": -10.2, "upper_mark_eV": -4.5}, "Ge 4p": {"electrons_per_atom": 4.3, "centre_eV": -2.53, "lower_mark_eV": -5.6, "upper_mark_eV": -1.1}, "Si 3p": {"electrons_per_atom": 4.3, "centre_eV": -2.53, "lower_mark_eV": -5.5, "upper_mark_eV": -1.1}}, "states_at_the_fermi_level_per_eV_per_atom": 0.12, "mean_states_per_eV_per_atom_in_ranges_from_the_fermi_level": {"−1.5 to 0 eV": 0.32, "−0.3 to 0 eV": 0.045, "0 to 0.3 eV": 0.39, "0 to 1.5 eV": 0.38}, "shares_at_the_fermi_level_percent": {"Ca 3d": 50, "Ge 4p": 9, "Si 3p": 7, "Zn 3d": 1, "the rest": 33}, "states_at_the_fermi_level_per_eV_per_atom_of_its_element": {"Ca 3d": 0.18, "Zn 3d": 0.002, "Ge 4s": 0.001, "Ge 4p": 0.063, "Si 3p": 0.051}}, "ground_state": {"method": "r²SCAN", "program": "our DFT code", "energy_above_hull_meV_per_atom": 1, "magnetic_order": "none"}, "notes_on_the_results": {"notes": ["Within 1.5 eV of the Fermi level the density of states, per eV and atom and averaged over about 0.1 eV, is highest (0.79) at −1.25 eV. Within 1.5 eV of the Fermi level it is lowest (0.040) at −0.15 eV."]}, "run_times": {"this_property": ["Our DFT code, r²SCAN single point with density of states, 2 runs (6 atoms, 500 k-points, 2,592-point k-mesh for the density of states): 37 to 38 s each on 4 vCPUs (AMD EPYC).", "Of these, the runs added for the analysis of the shells (methods run: r²SCAN) used 2.5 vCPU-minutes.", "Of these, the runs added for the analysis of the Fermi level (methods run: r²SCAN) used 2.5 vCPU-minutes.", "A calculation may also rest on runs that weren't added for it."]}}